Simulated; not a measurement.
{"formula": "Zr4SnN2S", "space_group": "P-6m2", "property": "Mössbauer parameters", "of": {"nucleus": "119Sn"}, "method": {"name": "r²SCAN", "program": "dft", "known_error": "In our tests its isomer shifts missed 27 measured ones by 0.12 mm/s on average, and its splittings were typically a quarter off, and too large for tin(II)."}, "notes": ["The parameters are for atoms at rest. Velocities are for the γ ray of 23.87 keV. The splitting has the sign of eQVzz, for the excited level's tabulated quadrupole moment Q of −132 mb (Stone, IAEA, INDC(NDS)-0833, 2021).", "The isomer shift is against CaSnO₃ or SnO₂, from the density at the nucleus by a straight line that is fitted to the measured shifts of 27 sites. How well it ranks similar crystals hasn't been tested.", "Spin–orbit coupling is left out, which can move the gradients at and beside Sn. In our tests it moved some heavy elements' by next to nothing, and Bi's in Bi₂Se₃ by over half."], "values": {"sites": {"Sn": {"isomer_shift_mm_per_s": 2.03, "quadrupole_splitting_mm_per_s": 2.25, "Vzz_1e21_V_per_m2": -27.2, "asymmetry": 0, "Vzz_axis": "along c"}}}, "structure": {"cell": {"a": 3.367, "c": 13.187}, "sites": [["Zr", "2g", 0, 0, 0.3619], ["Zr", "2h", "1/3", "2/3", 0.1801], ["Sn", "1a", 0, 0, 0], ["N", "2i", "2/3", "1/3", 0.2702], ["S", "1d", "1/3", "2/3", 0.5]], "relaxed_in": "r²SCAN", "starting_structure": "a calculated one from the Open Quantum Materials Database"}, "ground_state": {"method": "r²SCAN", "program": "dft", "energy_above_hull_meV_per_atom": 85, "magnetic_order": "none"}, "notes_on_the_results": {"notes": ["By Löwdin's projections, Sn's valence shell holds 1.42 s and 2.89 p electrons, of which the p orbital along the axis of Vzz holds 1.20 electrons, and the two across it 0.84 each on average. These counts move charge from anions to cations, so they compare only between sites with like neighbours, and to about 0.03 electron. In our tests such counts followed large changes of a gradient, but not always those of about 10%. In a few test crystals an s electron was worth about +3.6 mm/s of shift, and a p electron −0.4."]}, "run_times": {"this_property": ["r²SCAN single point with electric field gradients (8 atoms, 4,032 k-points): 18 s on 16 vCPUs (AMD EPYC).", "r²SCAN single point with electric field gradients (8 atoms, 1,805 k-points): 30 s on 4 vCPUs (AMD EPYC).", "r²SCAN single point (8 atoms, 900 k-points): 24 s on 4 vCPUs (AMD EPYC).", "Together these used 8.4 vCPU-minutes."]}}